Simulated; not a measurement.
{"formula": "C17H10Br2F2N6", "space_group": "P2_1/m", "property": "spin–orbit splittings at the band edges", "method": {"name": "r²SCAN with spin–orbit coupling", "program": "dft", "known_error": "In our tests on 11 semiconductors with no atom heavier than tellurium, r²SCAN's split-off energies were typically 5% under the measured ones (in Carrier and Wei, arXiv:cond-mat/0403409), while its gaps are usually too narrow, and its spin splittings have had only one test against measurement (Sakano et al., arXiv:1205.3005)."}, "notes": ["The bands, and so the gap, were made self-consistent with spin–orbit coupling, with no atom moved.", "The crystal has an inversion, which with time reversal keeps every level twofold, so no band's spins are split.", "Coordinates of k are in the reciprocal axes of the conventional cell.", "The remaining notes are on the crystal's structure and ground state.", "In a crystal of molecules, the gap in r²SCAN+rVV10 was typically 35 to 45% narrower than by G₀W₀ in our tests."], "values": {"r²SCAN_gap_without_the_coupling_eV": 2.77, "r²SCAN_gap_with_the_coupling_eV": 2.77, "valence_top_at": "zone-boundary point k = (0.5, 0, −0.5)", "conduction_bottom_at": "Γ", "valence_spin_splitting_meV": 0, "valence_spin_splitting_coefficient_α_eV_Å": 0, "conduction_spin_splitting_meV": 0, "conduction_spin_splitting_coefficient_α_eV_Å": 0}, "structure": {"cell": {"a": 4.476, "b": 33.504, "c": 5.572, "beta": 97}, "sites": [["C", "2e", -0.0459, 0.25, 0.4382], ["C", "4f", 0.0051, 0.1037, 0.8228], ["C", "4f", 0.0814, 0.5738, 0.5751], ["C", "4f", 0.0595, 0.0739, 0.6609], ["C", "4f", 0.1989, 0.6337, 0.2514], ["C", "4f", 0.2852, 0.604, 0.6474], ["C", "4f", 0.3475, 0.6341, 0.4868], ["C", "4f", 0.3024, 0.1931, 0.5708], ["C", "4f", 0.4375, 0.1654, 0.4356], ["H", "4f", 0.0372, 0.5503, 0.6994], ["H", "4f", 0.1198, 0.1038, 1.0049], ["H", "4f", 0.2403, 0.6569, 0.1241], ["H", "4f", 0.3985, 0.604, 0.8305], ["H", "4f", 0.3107, 0.1983, 0.7625], ["N", "4f", 0.1208, 0.2141, 0.4037], ["N", "4f", 0.1443, 0.2011, 0.1763], ["N", "4f", 0.3328, 0.1717, 0.1973], ["Br", "4f", 0.3266, 0.0319, 0.769], ["F", "2e", 0.7048, 0.25, 0.2811], ["F", "2e", 0.8847, 0.25, 0.6649]], "relaxed_in": "r²SCAN+rVV10", "starting_structure": "a measured one from the Crystallography Open Database"}, "ground_state": {"method": "r²SCAN+rVV10", "program": "dft", "energy_above_hull_meV_per_atom": 369, "magnetic_order": "none"}, "notes_on_the_results": {"notes": ["Without the coupling, neither edge is a threefold level that lies clear of the other bands, so no split-off energy is given."]}, "run_times": {"this_property": ["r²SCAN single point, 2 runs (74 atoms): 14 s (20 k-points) and 47 s (54 k-points) on 16 vCPUs (Intel Xeon).", "r²SCAN single point with band energies, 2 runs (74 atoms, 20 k-points): 41 s (bands at 61 k-points) and 43 s (bands at 20 k-points) on 16 vCPUs (Intel Xeon).", "r²SCAN+SOC single point with band energies (74 atoms, 20 k-points, with a search for the band edges over many further k-points): 59 s on 16 vCPUs (Intel Xeon).", "Together these used 54 vCPU-minutes."]}}